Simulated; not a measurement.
{"formula": "V2Ni6Cu", "space_group": "P4_2/mnm", "property": "relaxed structure and formation energy", "method": {"name": "r²SCAN", "program": "dft", "known_error": "On alloys and other crystals with few anions or none in our tests, it missed measured formation enthalpies by 0.05 eV per atom and volumes by 1.5% on average. Its competing phases and elements may have used any of our builds. Put on one zero, their energies agreed within 0.13 meV per atom in nine of ten, but about one magnetic run in fifty ended in another state."}, "notes": ["A learned potential took the relaxation's first steps, and DFT finished it. No distortion of lower symmetry was looked for, except any that an order of spins or orbitals brings, so the crystal may be unstable against one.", "The hull is built from a list of measured and predicted phases of these elements, in the same method. Most of those were relaxed by a learned potential and then loosely by DFT, which in a few left the potential's cell as it was.", "In our tests the cohesive energies of 22 transition metals missed by 0.4 eV per atom on average, and a compound carries its elements' errors in proportion.", "The states at the Fermi level are averaged over about 0.1 eV.", "A label such as Ni1 counts that element's sites, in the structure's order.", "The formation energy is relative to bcc V, ferromagnetic fcc Ni and fcc Cu.", "Our list of phases has no other structure of this formula, so none was compared."], "values": {"formation_energy_eV_per_atom": -0.146, "energy_above_hull_meV_per_atom": 53, "cohesive_energy_eV_per_atom": 4.72, "band_gap_eV": 0.0, "states_at_fermi_level_per_eV_per_atom": 0.88, "unenhanced_sommerfeld_coefficient_mJ_per_K2_per_mol_of_atoms": 2.06, "density_g_per_cm3": 8.73, "volume_Å3_per_atom": 10.94, "magnetic_order": "none", "dimensions_of_bonding": 3, "is_polar": false, "nearest_neighbours_Å": {"Ni–Cu": 2.45, "V–Ni": 2.45}, "neighbours": {"V": "10 Ni (4 at 2.45, 4 at 2.47 and 2 at 2.54 Å) and 2 Cu at 2.57 Å [cuboctahedron]", "Ni1": "4 V (2 at 2.45 and 2 at 2.54 Å), 2 Cu at 2.45 Å and 6 Ni at 2.50 Å [cuboctahedron]", "Ni2": "3 V (1 at 2.45 and 2 at 2.47 Å), 1 Cu at 2.48 Å and 8 Ni (7 at 2.50 and 1 at 2.52 Å) [cuboctahedron]", "Cu": "8 Ni (4 at 2.45 and 4 at 2.48 Å) and 4 V at 2.57 Å [cuboctahedron]"}, "shortest_distances_of_other_pairs_Å": {"V–V": 3.51, "Cu–Cu": 3.51}, "lowest_mixture_of_other_formulas": [{"formula": "VNi3", "space_group": "I4/mmm", "share_of_atoms": 0.889, "formation_energy_eV_per_atom": -0.223, "structure_is_from": "the Materials Project"}, {"formula": "Cu", "share_of_atoms": 0.111}], "energy_above_that_mixture_meV_per_atom": 53}, "structure": {"cell": {"a": 7.491, "c": 3.511}, "sites": [["V", "4f", 0.3225, 0.3225, 0], ["Ni", "4g", 0.3385, 0.6615, 0], ["Ni", "8i", 0.0051, 0.6684, 0], ["Cu", "2a", 0, 0, 0]], "relaxed_in": "r²SCAN", "before_relaxation": {"source": "a calculated one from the Alexandria database", "space_group": "P4_2/mnm", "cell": {"a": 7.581, "c": 3.547}, "sites": [["V", "4f", 0.3228, 0.3228, 0], ["Ni", "4g", 0.3378, 0.6622, 0], ["Ni", "8i", 0.0047, 0.6685, 0], ["Cu", "2a", 0, 0, 0]]}}, "notes_on_the_results": {"notes": ["No lower state came from starting with parallel or opposed spins."]}, "run_times": {"relaxation_and_ground_state": ["The learned potential PET-OMat, first guess at the structure, which DFT may not use (18 atoms): 13 s on 4 vCPUs (AMD EPYC).", "r²SCAN single point, 10 runs (18 atoms): from 18 s (192 k-points, light settings) to 58 s (448 k-points) on 4 vCPUs (Intel Xeon), summing to 6.9 min.", "r²SCAN single point, 8 runs (spin-polarised, light settings): from 11 s (18 atoms, 160 k-points) to 1.7 min (36 atoms, 96 k-points) on 16 vCPUs, summing to 6.4 min.", "r²SCAN relaxation (18 atoms, 192 k-points, 6 steps): 15 s on 16 vCPUs (Intel Xeon).", "r²SCAN single point with band energies (18 atoms, 216 k-points, bands at 138 k-points): 48 s on 16 vCPUs (Intel Xeon).", "Together these used 2.5 vCPU-hours."]}}